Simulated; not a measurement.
{"what": "Modifying a surface, as before an etch: added F, on bare Au(111)", "coverage": "18 F atoms in the cell, which is 20.6 per nm², or 3/2 for each (1×1) cell of the unreconstructed face", "series": "The coverage changes, through 1, 3, 4, 6, 9, 12, 18 and 24 in the cell.", "method": "Plane-wave PAW DFT in our DFT code, with a smooth cutoff centred on 570 eV, a shifted 4×4 mesh, a dipole correction, and Gaussian smearing of 0.2 eV, extrapolated to zero. Slabs and gases were relaxed in r²SCAN+rVV10. RPBE and rev-vdW-DF2 are single points on the r²SCAN+rVV10 structures and lattice, and of those only rev-vdW-DF2 has dispersion. The cell keeps the untreated lattice, so a modified layer can be strained. Energies have no zero-point, thermal or spin–orbit terms, and none is a barrier. Each slab's energy had a search for lower electronic states, spin-polarised ones included. Each gas is the lowest of a few shapes, in each functional's own lowest spin, which needn't be the measured ground state.", "starting_surface": "Au₆₀, over 87.4 Å². The slab was cut from the bulk crystal, with 5 atomic layers. The lowest 2 are held at the bulk's places. It lacks any reconstruction that needs a larger cell or another number of atoms, which the real clean face can have.", "search": "Basin hopping with short anneals, on the learned potentials PET-MAD-XS and PET-MAD-S (1.6), which have no spin, tried 17,234 structures, with the added atoms on the surface, in its bonds and beneath it. From the lowest, 200 more were tried on another learned potential. The lowest structures on like materials, at a neighbouring coverage (after a further search) and with other added elements were also tried here, first on a learned potential. The surface's own atoms could move, but none was added or lost. A structure didn't count if a molecule had come off, if two like added atoms had bonded, if one lay among the held atoms, or if it stood over 6 Å above the starting top. DFT calculated 20 of them and relaxed 20, with PET-MAD-S choosing the optimiser's steps. DFT ranked them without spin, apart from the few that had a search for lower states. The lowest in this cell needn't be the real surface's form, nor one that it can reach.", "known_errors": "This kind's check against measurements passed for structures, and missed for energies and levels. In r²SCAN+rVV10, 25 bond lengths of adatoms on metals, Si and Ge were off by a mean 1.3% (0.03 Å), and the commonest site was right in all 30 layers, though for I on Ni(100) the lowest structure was a rebuilt one, and not the measured overlayer. It overbound H, O, Cl and I on metals by a mean 12% of the bond to the free atom (0.41 eV in 14 cases, against a mark of 8%), and by 28% in the four with a halogen. On those 14, rev-vdW-DF2 erred by 12% and RPBE by 5%. They take the lowest calculated coverage, which can be below the measured one. In r²SCAN+rVV10, eight changes of a work function, ionisation energy or electron affinity were off by a mean 38% (0.51 eV, against a mark of 25%), and 11 of 12 measured signs were right. The largest error was 87% (2.6 eV), for O on diamond, where the search found a rebuilt layer that the real surface needn't have. Against nine measured enthalpies of reactions among main-group gases, the bare electronic energies were off by a mean 2% (0.16 eV) in r²SCAN+rVV10, 8% in RPBE, 5% in rev-vdW-DF2 and 2% in HSE06. Against four of tungsten's fluorides, which also lack spin–orbit coupling, r²SCAN+rVV10 overbound by a mean 7% (0.9 eV). Removal energies haven't been checked against measurements, and aren't etch rates. They can jump by several eV between coverages, with how well the hole heals. Of about 1,600 whose remaining atoms another calculation also reached, a fifth were over 10% lower with the rest in its lowest known form. RPBE's removal energies can be far below the others'. In one test each on Si, TiN and HfO₂, relaxing the slabs in RPBE at its own volume raised them by 1, 5 and 19% (up to 0.65 eV), which closed under a fifth of that difference. A second search, twice as hard and from another seed, ended over 0.05 eV a cell above or below the first in 3 of 78 plain overlayers, and in 33 of 76 rebuilt layers. Those 33 differed by a median 3% of the mean reaction energy (0.04 eV), and four by over 10%. On the same structures and one k-point, VASP differed from our DFT code by a mean 0.7% in both 173 reaction energies (0.01 eV) and 100 removal energies (0.03 eV). Lower structures can still have been missed. A rebuilt layer's shift of levels depends on the structure that its search ended in, which all the methods share. In 76 such layers a second search moved it by a mean 22% (0.24 eV) in r²SCAN+rVV10, and by up to 2 eV, with a change of sign. It moved 78 plain overlayers' shifts by a mean 4%, and seven of those by 0.05 to 0.5 eV.", "lowest_structure_in_r²SCAN+rVV10": "Back bonds broken in the cell: 32. Added atoms that lie beneath a neighbour: 8. Atoms other than H, N, O, S and halogens that lie over 1.2 Å from the starting places that they best match: 5 Au (up to 4.5 Å; 4 lifted by over 1.5 Å, and at most 3.3).", "reaction_energies_eV (negative is downhill)": [{"reaction": "1/2 F₂(g) → F(surface)", "mean_from_the_starting_surface": {"r²SCAN+rVV10": -1.71, "RPBE": -1.32, "rev-vdW-DF2": -1.53}, "methods_on_its_sign": "they agree", "mean_from_12_to_18_in_the_cell": {"r²SCAN+rVV10": -1.57, "RPBE": -1.36, "rev-vdW-DF2": -1.44}}, {"reaction": "F(g) → F(surface)", "mean_from_the_starting_surface": {"r²SCAN+rVV10": -2.57, "RPBE": -2.3, "rev-vdW-DF2": -2.7}, "methods_on_its_sign": "they agree"}, {"reaction": "HF(g) → F(surface) + 1/2 H₂(g)", "mean_from_the_starting_surface": {"r²SCAN+rVV10": 1.1, "RPBE": 1.38, "rev-vdW-DF2": 1.18}, "methods_on_its_sign": "they agree"}], "taking_off_an_atom": {"about": "The energy to take one atom of the surface into the gas, alone or with ligands from within 5 Å. PET-MAD-S ranked up to 12 unlike atoms that have enough within that reach, mostly with only their own and the nearest others, and DFT relaxed what the easiest of those left behind. That had no further search, so each value is an upper bound on its reaction's energy in this cell. A lone atom was taken from a modified site. Bonds and moves are net changes, since a like atom can drop into the hole. Only these products were tried.", "from_this_surface": [{"leaves_as": "AuF₃(g)", "its_unpaired_electrons_in_r²SCAN+rVV10": 0, "energy_eV": {"r²SCAN+rVV10": 2.9, "RPBE": 1.48, "rev-vdW-DF2": 2.43}, "methods_on_the_sign": "they agree", "bonds_cut": {"Au–F": 3}, "net_bonds_gained_by_the_rest": {"Au–F": 3, "Au–Au": -1}, "its_ligands": "It had 3 of its 3 ligands already.", "atoms_tried": 8, "largest_move_of_the_rest_Å": 1.97}, {"leaves_as": "AuF(g)", "its_unpaired_electrons_in_r²SCAN+rVV10": 0, "energy_eV": {"r²SCAN+rVV10": 3.23, "RPBE": 2.36, "rev-vdW-DF2": 2.88}, "methods_on_the_sign": "they agree", "bonds_cut": {"Au–F": 3}, "net_bonds_gained_by_the_rest": {"Au–Au": -7, "Au–F": 6}, "its_ligands": "It had 1 of its 1 ligand already.", "atoms_tried": 8, "largest_move_of_the_rest_Å": 4.04}], "from_the_starting_surface": [{"leaves_as": "Au(g)", "its_unpaired_electrons_in_r²SCAN+rVV10": 1, "energy_eV": {"r²SCAN+rVV10": 4.62, "RPBE": 3.02, "rev-vdW-DF2": 4.09}, "methods_on_the_sign": "they agree", "bonds_cut": {"Au–Au": 9}, "atoms_tried": 1, "largest_move_of_the_rest_Å": 0.1}]}, "the_modified_layer": {"about": "All in r²SCAN+rVV10, as means over each group. For the surface's own atoms, two numbers are the values before and after the modification. Bonds are judged by distance. A back bond joins two of the starting surface's atoms, other than H and terminal groups, and counts as broken once it's 25% longer or another atom has gone into it. ICOHP (more negative for a stronger covalent bond, and not a bond energy) and the bond order ICOBI come from our DFT code's own, still provisional projection, and compare only between bonds of the same elements. Bader's charges are left out where their basins are in doubt. Löwdin's depend on the projection, and show only trends.", "added_atoms": [{"atoms": "6 F, bonded to 1 Au", "height_over_those_Å": 0.78, "Bader_charge_e": -0.55, "Löwdin_charge_e": -0.52, "F–Au": {"length_Å": 1.925, "range_Å": [1.89, 1.99], "ICOHP_eV": -3.48, "ICOBI": 0.49}}, {"atoms": "4 F, bonded to 1 Au, with at least one of those over 0.6 Å above it", "height_over_those_Å": -1.09, "Bader_charge_e": -0.56, "Löwdin_charge_e": -0.52, "F–Au": {"length_Å": 1.925, "ICOHP_eV": -3.37, "ICOBI": 0.47}}, {"atoms": "4 F, bonded to 2 Au, with at least one of those over 0.6 Å above it", "height_over_those_Å": 0.47, "Bader_charge_e": -0.58, "Löwdin_charge_e": -0.55, "F–Au": {"length_Å": 2.143, "range_Å": [1.93, 2.37], "ICOHP_eV": -1.9, "ICOBI": 0.24}}, {"atoms": "4 F, bonded to 2 Au", "height_over_those_Å": 0.95, "Bader_charge_e": -0.58, "Löwdin_charge_e": -0.55, "F–Au": {"length_Å": 2.144, "range_Å": [1.99, 2.45], "ICOHP_eV": -1.82, "ICOBI": 0.23}}], "lowest_and_highest_added_atom_over_the_starting_top_Å": [-0.19, 4.4], "mean_distance_to_the_nearest_like_added_atom_Å": {"F": 2.72}, "the_surface's_atoms": [{"atoms": "6 Au, bonded to 1 F of the added atoms", "rise_Å": -0.1, "Bader_charge_e": [-0.02, 0.28], "change_of_Löwdin_charge_e": 0.26, "back_bonds_an_atom": {"before": 9.5, "kept": 7.7, "broken": 1.8}, "kept_back_bonds": {"to": "Au", "length_Å": [2.906, 2.884], "ICOHP_eV": [-0.66, -0.73], "ICOBI": [0.101, 0.124]}}, {"atoms": "2 Au, bonded to 2 F of the added atoms", "rise_Å": -0.01, "Bader_charge_e": [-0.03, 0.6], "change_of_Löwdin_charge_e": 0.54, "back_bonds_an_atom": {"before": 9.0, "kept": 5.5, "broken": 3.5}, "kept_back_bonds": {"to": "Au", "length_Å": [2.909, 3.024], "ICOHP_eV": [-0.66, -0.62], "ICOBI": [0.103, 0.109]}}, {"atoms": "4 lifted Au, bonded to 4 F of the added atoms", "rise_Å": 3.06, "Bader_charge_e": [-0.03, 1.53], "change_of_Löwdin_charge_e": 1.42, "back_bonds_an_atom": {"before": 9.0, "kept": 0.5, "broken": 8.5}, "kept_back_bonds": {"to": "Au", "length_Å": [2.899, 3.515], "ICOHP_eV": [-0.74, -0.07], "ICOBI": [0.12, 0.013]}}], "broken_back_bonds_in_the_cell": 32}, "levels_eV": {"work_function_before_and_after": {"r²SCAN+rVV10": [5.27, 7.55], "RPBE": [4.99, 7.26], "rev-vdW-DF2": [5.44, 7.64]}, "its_change": {"r²SCAN+rVV10": 2.28, "RPBE": 2.27, "rev-vdW-DF2": 2.2}}, "other_structures": {"others_that_r²SCAN+rVV10_relaxed_to_within_0.01_to_0.2_eV_a_cell": 8, "some_with_other_sites_or_bonds (which needn't be the next lowest)": [{"r²SCAN+rVV10_energy_above_this_one_eV_a_cell": 0.04, "added_atoms": "6 F bonded to 2 Au; 6 F bonded to 2 Au, with at least one of those over 0.6 Å above it; 4 F bonded to 1 Au; 2 F bonded to 1 Au, with at least one of those over 0.6 Å above it. Broken bonds of the surface's own: 48. New ones: 12."}]}, "structure": {"about": "Relaxed in r²SCAN+rVV10, in Cartesian Å, and without its 36 deepest atoms.", "cell": [[10.044, 0.0, 0.0], [-5.022, 8.698, 0.0], [0.0, 0.0, 29.0]], "added": ["F -0.45 4.28 15.88", "F 4.53 7.39 15.81", "F -0.04 1.48 15.77", "F 2.53 4.02 15.61", "F 4.77 0.07 15.46", "F 1.36 6.54 15.41", "F -2.09 4.21 13.82", "F 4.27 4.57 13.66", "F 8.42 1.43 13.55", "F -4.10 7.14 13.49", "F 1.37 1.12 13.46", "F 3.07 7.10 13.34", "F -1.36 8.22 13.14", "F 0.28 5.89 12.95", "F -0.05 3.29 12.01", "F 6.46 2.36 11.83", "F -2.27 6.10 11.41", "F 0.72 8.37 11.29"], "others": ["Au -1.04 2.89 14.73", "Au -4.58 8.59 14.66", "Au 2.84 5.53 14.52", "Au -0.01 7.38 14.21", "Au 7.12 4.22 11.60", "Au 2.00 2.80 11.46", "Au 4.24 1.29 11.34", "Au 9.16 1.25 11.33", "Au 4.29 4.37 11.33", "Au 4.30 7.18 11.32", "Au -3.28 8.61 11.30", "Au 1.75 5.73 11.27", "Au -1.67 2.90 9.16", "Au 0.80 7.24 9.11", "Au 0.81 1.42 9.10", "Au 0.81 4.29 9.10", "Au 3.29 8.65 9.10", "Au 5.93 4.33 9.07", "Au -1.60 5.77 9.07", "Au 5.88 7.18 9.06", "Au 3.41 2.83 9.06", "Au 5.93 1.44 9.06", "Au -1.67 8.63 9.04", "Au 3.33 5.75 9.03"]}, "run_times": ["r²SCAN+rVV10 relaxation of the starting surface in our DFT code, with other functionals' single points (60 atoms): 2,122 s on 16 vCPUs (Intel Xeon).", "r²SCAN+rVV10 relaxations of a gas in our DFT code, with other functionals' single points, 7 runs (1 to 4 atoms): 29 to 3,376 s each on 8 vCPUs (AMD EPYC, AMD EPYC 9755).", "relaxations with the treatment undone, on the learned potential PET-MAD-S (1.6): 23 s on 32 vCPUs (AMD EPYC).", "r²SCAN+rVV10 relaxations of the surfaces that products leave behind, in our DFT code, with other functionals' single points, 2 runs (59 to 76 atoms): 1,053 to 8,301 s each on 32 vCPUs (AMD EPYC, Intel Xeon).", "basin hopping on the learned potentials PET-MAD-XS and PET-MAD-S (1.6), 3 runs (78 atoms): 1,127 to 2,277 s each on 16 vCPUs (AMD EPYC, Intel Xeon).", "random changes to structures, with no calculation: 6 s on 4 vCPUs (AMD EPYC).", "relaxations with a learned potential, and not DFT, 3 runs (78 atoms): 2 to 13 s each on one shared H100.", "r²SCAN+rVV10 relaxations of a coverage's candidates in our DFT code, with other functionals' single points (78 atoms): 17,964 s on 32 vCPUs (Intel Xeon)."]}